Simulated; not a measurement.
{"formula": "BaCrO4", "space_group": "Pnma", "property": "band gap", "method": {"name": "HSE06, without phonons or spin–orbit coupling, but for the values that name the coupling", "program": "dft", "known_error": "We have no test on chromates, and in our tests on 35 oxides of other early transition metals with wide gaps, HSE06 lay 1.0 eV above the measured edge of absorption on average."}, "notes": ["The chromate ion also absorbs light below this gap, by an excitation within the ion, so the gap is no edge of absorption.", "Coordinates of k are in the reciprocal axes of the conventional cell."], "structure": {"cell": {"a": 9.102, "b": 5.534, "c": 7.337}, "sites": [["Ba", "4c", 0.1836, 0.25, 0.1556], ["Cr", "4c", 0.058, 0.25, 0.6939], ["O", "4c", 0.1822, 0.25, 0.5334], ["O", "4c", 0.3907, 0.25, 0.8856], ["O", "8d", 0.0816, 0.0091, 0.8222]], "relaxed_in": "r²SCAN", "starting_structure": "a calculated one from the Materials Project"}, "values": {"band_gap_eV": 4.39, "gap_type": "indirect, but nearly direct", "valence_top_at": "zone-boundary point k = (0.5, 0, 0.5)", "conduction_bottom_at": "Γ", "least_direct_gap_eV": 4.41, "least_direct_gap_at": "Γ", "band_gap_with_spin_orbit_eV": 4.39}, "measured": ["The measured optical gap is 2.63 eV, at an unstated temperature, taken here to be of the form with space group Pnma (quoted by Gawande and Thakare, International Nano Letters, 2013).", "A measured optical gap includes the effect of vibrations, which usually narrow it, by as much as 1 eV in the widest gaps. The exciton's binding lowers it too, and only some calculations include that. It can lie above a calculated one where the gap is indirect or forbidden, or where it is read from a Tauc plot, which depends on the kind of transition that is assumed.", "Measured: band gap 2.63 eV (powder, UV-visible diffuse reflectance).", "Measured: band gap 2.6 eV.", "Measured: band gap 2.63 eV."], "ground_state": {"method": "r²SCAN", "program": "dft", "energy_above_hull_meV_per_atom": 0, "band_gap_eV": 3.24, "magnetic_order": "none"}, "notes_on_the_results": {"notes": ["Spin–orbit coupling doesn't change the gap in r²SCAN on this structure, and so is taken not to change HSE06's."]}, "run_times": {"this_property": ["HSE06 single point with band energies (24 atoms, 18 k-points, bands at 1 k-point): 1.9 min on 16 vCPUs (Intel Xeon).", "r²SCAN+SOC single point with band energies (24 atoms, 24 k-points, with a search for the band edges): 7.9 min on 16 vCPUs (AMD EPYC).", "Together these used 2.6 vCPU-hours.", "Of these, the runs added for a study of the band edges with spin–orbit coupling used 2.1 vCPU-hours."]}}